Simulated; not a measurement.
{"formula": "Ni2PtAl", "space_group": "P4/mmm", "property": "orbital make-up of the electronic states", "method": {"name": "r²SCAN, with Löwdin's projections of the states", "program": "our DFT code", "known_error": "In our tests on 61 crystals, our DFT code and VASP agreed within 0.05 eV on a centre and 1 point on a share nine times in ten, but another choice of orbitals often changes a share by 10 to 60% of itself, and typically moves a centre by 0.1 eV, or by 0.3 for an early metal's d and 0.7 for a metal's p."}, "notes": ["Our DFT code projects the states on free atoms' orbitals, made orthogonal by Löwdin's method, and our own script averages over energy, so counts and shares are approximate.", "A shell's centre is the mean energy of the middle 80% of its filled states, over all its element's atoms, and its marks are the means around their 10% and 90% points. Its count includes its share of the bonds, so a formally empty shell has one too.", "Energies are from the Fermi level, and states are counted down to −12 eV, or −17 for Al 3p. A shell may have gaps between its marks, so its centre is a mean and needn't be a level. Weight in a distant band can pull a mark far out, and the centre too.", "Densities of states are of both spins, and are converged to about 5%, except beside narrow peaks and in dips. Those at the Fermi level are averaged over about 0.1 eV, so beside a steep edge they take in its tail.", "The rest of the states lies in shells that aren't named, such as most elements' outer s, or in no orbital, as between the atoms. Most metals' empty p shells aren't projected on, so their neighbours' counts and shares take in part of that weight.", "These states are calculated without spin–orbit coupling, which would split Pt 5d.", "The remaining notes are on the crystal's structure and ground state.", "r²SCAN can give a metal moments that are too large, or that the real one lacks, and can choose the wrong order."], "structure": {"cell": {"a": 3.629, "c": 3.74}, "sites": [["Ni", "2e", 0, 0.5, 0.5], ["Pt", "1a", 0, 0, 0], ["Al", "1c", 0.5, 0.5, 0]], "relaxed_in": "r²SCAN", "starting_structure": "a calculated one from the Alexandria database"}, "values": {"filled_shells": {"Ni 3d": {"electrons_per_atom": 8.8, "centre_eV": -1.86, "lower_mark_eV": -4.0, "upper_mark_eV": -0.7}, "Pt 5d": {"electrons_per_atom": 9.0, "centre_eV": -4.12, "lower_mark_eV": -6.0, "upper_mark_eV": -1.3}, "Al 3p": {"electrons_per_atom": 2.3, "centre_eV": -4.63, "lower_mark_eV": -7.8, "upper_mark_eV": -1.6}}, "states_at_the_fermi_level_per_eV_per_atom": 0.45, "mean_states_per_eV_per_atom_in_ranges_from_the_fermi_level": {"−1.5 to 0 eV": 1.55, "−0.3 to 0 eV": 0.49, "0 to 0.3 eV": 0.58, "0 to 1.5 eV": 0.37}, "shares_at_the_fermi_level_percent": {"Ni 3d": 63, "Pt 5d": 13, "Al 3p": 8, "the rest": 17}, "states_at_the_fermi_level_per_eV_per_atom_of_its_element": {"Ni 3d": 0.56, "Pt 5d": 0.23, "Al 3p": 0.13}}, "ground_state": {"method": "r²SCAN", "program": "our DFT code", "energy_above_hull_meV_per_atom": 0, "magnetic_order": "ferromagnetic"}, "notes_on_the_results": {"notes": ["Within 1.5 eV of the Fermi level the density of states, per eV and atom and averaged over about 0.1 eV, is highest (2.77) at the lower end of that range. Within 1.5 eV of the Fermi level it is lowest (0.20) at +0.80 eV."]}, "run_times": {"this_property": ["Our DFT code, r²SCAN single point with density of states (4 atoms, 10×10×10 k-mesh, 18×18×18 k-mesh for the density of states, spin-polarised): 55 s on 4 vCPUs (AMD EPYC)."]}}